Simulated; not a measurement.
{"formula": "ZrSnSe4", "space_group": "Pmn2_1", "property": "plasma frequency and Fermi velocity", "method": {"name": "r²SCAN+rVV10", "program": "The DFT code and BoltzTraP2 26.3.1", "known_error": "In our tests on 28 metals, its plasma frequencies missed the measured ones by 13% in the median and were mostly too high, most of all in the magnets Fe and FeSn, at 1.7 and 2.6 times the measured."}, "notes": ["BoltzTraP2 interpolated the bands from 312 irreducible k-points. The sums over the Fermi surface are at 300 K, without spin–orbit coupling. The plasma frequency is Drude's, unscreened. All electrons are taken to have one mean free path λ, which isn't calculated. Correlations that make electrons heavier are left out."], "caution": "Some of these results are doubtful; see the notes after them.", "values": {"plasma_frequency_eV": 1.03, "rms_fermi_velocity_1e5_m_per_s": 2.56, "resistivity_times_mean_free_path_1e-16_ohm_m2": 128, "lowest_plasma_frequency_eV": 0.89, "highest_plasma_frequency_eV": 1.14, "resistivity_times_mean_free_path_along_best_axis_1e-16_ohm_m2": 123, "resistivity_times_mean_free_path_along_worst_axis_1e-16_ohm_m2": 139}, "structure": {"cell": {"a": 3.797, "b": 6.685, "c": 12.459}, "sites": [["Zr", "2a", 0, 0.081, 0], ["Sn", "2a", 0, 0.4225, 0.5038], ["Se", "2a", 0, 0.0819, 0.3758], ["Se", "2a", 0, 0.4177, 0.8761], ["Se", "2a", 0, 0.7443, 0.1283], ["Se", "2a", 0, 0.7622, 0.6282]], "relaxed_in": "r²SCAN+rVV10", "starting_structure": "a calculated one from the Open Quantum Materials Database"}, "ground_state": {"method": "r²SCAN+rVV10", "program": "dft", "energy_above_hull_meV_per_atom": 65, "magnetic_order": "none"}, "notes_on_the_results": {"notes": ["The plasma frequency is 1.14 eV along b, 1.03 along a and 0.89 along c, with a root mean square of 1.03. On their own k-mesh, these sums have 0.16 states per eV and atom at the Fermi level.", "The resistivity times λ is 123 × 10⁻¹⁶ Ω m² along b, 124 along a and 139 along c, with a harmonic mean of 128.", "In this method it has few carriers, whose number rests on a slight overlap of the bands, so these figures are only rough.", "The remaining notes are on the crystal's structure and ground state.", "The crystal's relaxation moved far from the starting structure.", "The ground state's bands, in r²SCAN+rVV10, touch or overlap only slightly, and that functional can close a real gap."]}, "run_times": {"this_property": ["r²SCAN+rVV10 single point with band energies, 5 runs (12 atoms, 162 k-points): from 29 s (bands at 54 k-points) to 98 s (bands at 320 k-points) on 16 vCPUs, summing to 5.0 min.", "BoltzTraP2, band interpolation and Boltzmann transport, 3 runs (12 atoms, 7 bands): from 4 s (54 irreducible k-points) to 4 s (312 irreducible k-points) on 4 vCPUs (AMD EPYC), summing to 12 s.", "Together these used 82 vCPU-minutes."]}}